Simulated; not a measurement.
{"formula": "LaYPdAu", "space_group": "Amm2", "property": "orbital make-up of the electronic states", "method": {"name": "r²SCAN, with Löwdin's projections of the states", "program": "our DFT code", "known_error": "In our tests on 61 crystals, our DFT code and VASP agreed within 0.05 eV on a centre and 1 point on a share nine times in ten, but another choice of orbitals often changes a share by 10 to 60% of itself, and typically moves a centre by 0.1 eV, or by 0.3 for an early metal's d and 0.7 for a metal's p."}, "notes": ["Our DFT code projects the states on free atoms' orbitals, made orthogonal by Löwdin's method, and our own script averages over energy, so counts and shares are approximate.", "A shell's centre is the mean energy of the middle 80% of its filled states, over all its element's atoms, and its marks are the means around their 10% and 90% points. Its count includes its share of the bonds, so a formally empty shell has one too.", "Energies are from the Fermi level, and states are counted down to −12 eV, or −17 for La 5d and Y 4d. A shell may have gaps between its marks, so its centre is a mean and needn't be a level. Weight in a distant band can pull a mark far out, and the centre too.", "Densities of states are of both spins, and are converged to about 5%, except beside narrow peaks and in dips. Those at the Fermi level are averaged over about 0.1 eV, so beside a steep edge they take in its tail.", "The rest of the states lies in shells that aren't named, such as most elements' outer s, or in no orbital, as between the atoms. Most metals' empty p shells aren't projected on, so their neighbours' counts and shares take in part of that weight.", "The d shells of La and Y are wide enough to take in part of the neighbours' states, so their weight in the filled states and at the Fermi level can be too high.", "The f shell of La is empty in the free atom, so its count is mixed in from other states, and its weight in the filled states and at the Fermi level depends much on the projection.", "These states are calculated without spin–orbit coupling, which would split Au 5d."], "structure": {"cell": {"a": 4.792, "b": 3.908, "c": 10.656}, "sites": [["La", "2a", 0, 0, 0], ["Y", "2b", 0.5, 0, 0.2748], ["Pd", "2a", 0, 0, 0.7267], ["Au", "2b", 0.5, 0, 0.5586]], "relaxed_in": "r²SCAN", "starting_structure": "a calculated one from the Alexandria database"}, "values": {"filled_shells": {"La 5d": {"electrons_per_atom": 2.2, "centre_eV": -2.4, "lower_mark_eV": -5.5, "upper_mark_eV": -0.3}, "La 4f": {"electrons_per_atom": 0.2, "centre_eV": -2.29, "lower_mark_eV": -5.3, "upper_mark_eV": -0.2}, "Y 4d": {"electrons_per_atom": 1.9, "centre_eV": -2.09, "lower_mark_eV": -5.4, "upper_mark_eV": -0.2}, "Pd 4d": {"electrons_per_atom": 9.3, "centre_eV": -3.26, "lower_mark_eV": -4.2, "upper_mark_eV": -2.6}, "Au 5d": {"electrons_per_atom": 9.5, "centre_eV": -5.34, "lower_mark_eV": -5.6, "upper_mark_eV": -4.4}}, "states_at_the_fermi_level_per_eV_per_atom": 0.64, "mean_states_per_eV_per_atom_in_ranges_from_the_fermi_level": {"−1.5 to 0 eV": 0.48, "−0.3 to 0 eV": 0.61, "0 to 0.3 eV": 0.8, "0 to 1.5 eV": 0.98}, "shares_at_the_fermi_level_percent": {"La 5d": 35, "Y 4d": 29, "La 4f": 4, "Pd 4d": 4, "Au 5d": 2, "the rest": 26}, "states_at_the_fermi_level_per_eV_per_atom_of_its_element": {"La 5d": 0.9, "La 4f": 0.1, "Y 4d": 0.76, "Pd 4d": 0.095, "Au 5d": 0.054}}, "ground_state": {"method": "r²SCAN", "program": "our DFT code", "energy_above_hull_meV_per_atom": 23, "magnetic_order": "none"}, "notes_on_the_results": {"notes": ["Within 1.5 eV of the Fermi level the density of states, per eV and atom and averaged over about 0.1 eV, is highest (1.37) at the upper end of that range. Within 1.5 eV of the Fermi level it is lowest (0.14) at the lower end of that range."]}, "run_times": {"this_property": ["Our DFT code, r²SCAN single point with density of states (4 atoms, 800 k-points, 4,536-point k-mesh for the density of states): 38 s on 16 vCPUs (AMD EPYC)."]}}